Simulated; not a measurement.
{"formula": "C3H6MnN4O4", "space_group": "Pca2_1", "property": "one free layer's structure and bands, and the energy to peel it off the crystal", "method": {"name": "r²SCAN+rVV10", "program": "dft", "known_error": "Layers with moments or a Hubbard U are all but untested against measurement, and in our tests of r²SCAN+rVV10 on others its exfoliation energies lay within the wide scatter of measurements for three crystals and 35% under the one measurement for a fourth, the gaps of 11 monolayers were on average a fifth narrower than tunnelling spectra give on a substrate (which itself narrows them), and the ionisation energies of three dichalcogenides were within 0.15 eV of the usual values on a substrate, so that with the narrow gaps their affinities came out 0.4 to 0.6 eV too large, while wide-gap BN's ionisation energy was 1.5 eV too small."}, "notes": ["Energies are for each Å² that the layer has in the crystal.", "The layers touch through hydrogen atoms and may be held by hydrogen bonds, which hold none of the crystals in our tests.", "A layer's two faces differ, and the crystal's layers all point one way, so the free layer's energy includes that of the field across it, which the crystal lacks.", "Here k is in the reciprocal vectors of the layer's cell.", "The layer is polar, so its ionisation energies and affinities are for its lower face and then its upper one, by the heights in its structure.", "The layer's values leave out spin–orbit coupling.", "The free layer keeps the order of spins that it has within the crystal, though the crystal as a whole is antiferromagnetic, and no other was tried.", "The shortest contact between the crystal's layers is N–H.", "The layer was relaxed with about 14 Å of vacuum between its images, keeping its symmetry, and wasn't tested for distortions or unstable vibrations.", "The space group and the ground state are the bulk crystal's, as are the sizes of the errors in the later notes, though their warnings about the method hold for the layer too.", "The remaining notes are on the crystal's structure and ground state.", "Without a U, the gap in r²SCAN+rVV10 of a compound with moments on an open d shell can be several times too narrow.", "r²SCAN+rVV10 can choose the wrong magnetic order, or give one to a crystal that really has none."], "caution": "Some of these results are doubtful; see the notes after them.", "structure": {"free_layer": {"layer_group_in_its_standard_setting": "p1", "cell": {"a": 8.597, "b": 8.431, "gamma": 89.02}, "columns": ["element", "x", "y", "height_Å", "moment_within_its_sphere_μB"], "atoms": [["Mn", 0.5214, 0.4855, -0.454, -4.17], ["Mn", 0.9866, 0.9869, -0.436, 4.17], ["C", 0.0626, 0.646, 0.208, 0.0], ["C", 0.4431, 0.1463, 0.266, 0.0], ["C", 0.7735, 0.7169, 0.379, -0.01], ["C", 0.7312, 0.2123, 0.445, 0.01], ["C", 0.9164, 0.6375, 0.992, 0.0], ["C", 0.5887, 0.1379, 1.063, 0.0], ["O", 0.5558, 0.6649, -2.063, -0.01], ["O", 0.9484, 0.1695, -1.999, 0.01], ["O", 0.7867, 0.8367, -0.372, 0.01], ["O", 0.7178, 0.3289, -0.349, -0.01], ["O", 0.6444, 0.6583, 0.68, -0.01], ["O", 0.8608, 0.1532, 0.778, 0.01], ["O", 0.4402, 0.4532, 1.788, -0.01], ["O", 0.073, 0.9432, 1.79, 0.01], ["N", 0.2408, 0.7172, -1.148, 0.0], ["N", 0.2646, 0.2175, -1.109, 0.0], ["N", 0.0971, 0.7541, -0.731, 0.01], ["N", 0.4068, 0.2539, -0.679, -0.01], ["N", 0.2888, 0.593, -0.485, -0.01], ["N", 0.219, 0.0939, -0.445, 0.01], ["N", 0.1807, 0.5449, 0.383, 0.0], ["N", 0.3276, 0.0456, 0.433, 0.0], ["H", 0.4543, 0.7172, -2.134, 0.0], ["H", 0.0482, 0.2217, -2.07, 0.0], ["H", 0.6238, 0.7456, -1.705, 0.0], ["H", 0.8774, 0.249, -1.623, 0.0], ["H", 0.8906, 0.5137, 1.186, 0.0], ["H", 0.6164, 0.0142, 1.283, 0.0], ["H", 0.183, 0.9657, 1.622, 0.0], ["H", 0.3291, 0.4731, 1.623, 0.0], ["H", 0.9345, 0.6951, 1.96, 0.0], ["H", 0.569, 0.1988, 2.017, 0.0], ["H", 0.4818, 0.5525, 2.092, 0.0], ["H", 0.0272, 0.04, 2.134, 0.0]], "relaxed_in": "r²SCAN+rVV10"}, "bulk_crystal": {"cell": {"a": 9.741, "b": 8.371, "c": 8.108}, "sites": [["Mn", "4a", 0.0617, 0.2474, 0], ["C", "4a", 0.1849, 0.9913, 0.4661], ["C", "4a", 0.2477, 0.7021, 0.423], ["C", "4a", 0.2496, 0.8667, 0.855], ["O", "4a", 0.0442, 0.2464, 0.7287], ["O", "4a", 0.0657, 0.9675, 0.5217], ["O", "4a", 0.0718, 0.2669, 0.2626], ["O", "4a", 0.2506, 0.1179, 0.4949], ["N", "4a", 0.1413, 0.632, 0.4984], ["N", "4a", 0.1465, 0.6021, 0.9146], ["N", "4a", 0.1836, 0.4852, 0.5371], ["N", "4a", 0.1899, 0.468, 0.986], ["H", "4a", 0.0018, 0.3299, 0.3241], ["H", "4a", 0.0546, 0.1497, 0.6622], ["H", "4a", 0.0903, 0.3306, 0.6645], ["H", "4a", 0.1486, 0.2498, 0.3362], ["H", "4a", 0.1442, 0.8998, 0.8265], ["H", "4a", 0.1907, 0.8682, 0.2403]], "relaxed_in": "r²SCAN+rVV10", "starting_structure": "a measured one from the Crystallography Open Database"}}, "values": {"exfoliation_energy_meV_per_Å2": null, "layer_band_gap_eV": null, "layer_spacing_in_the_crystal_Å": 4.05, "shortest_contact_between_layers_Å": 1.72}, "ground_state": {"method": "r²SCAN+rVV10", "program": "dft", "energy_above_hull_meV_per_atom": 175, "magnetic_order": "antiferromagnetic"}, "notes_on_the_results": {"notes": ["The state of the free layer is in doubt, since its cell was still changing at our limit on its steps. So the relaxed layer's figures are unreliable, and none is given as a value. Its structure is given as its runs left it.", "The layer changes its shape when it's freed, with atoms moving by up to 2.5 Å.", "The edges of the layer's gap belong to opposite spins.", "Where the edges lie is less sure than the gap, since other valleys may come close.", "The layer's gap in HSE06 isn't given, since that is set up only for a layer with a gap of its own whose two faces' vacuum levels differ by under 0.5 eV.", "The remaining notes are on the crystal's structure and ground state.", "In rougher runs, whose k-points may differ, another magnetic order lies only 2.5 meV per Mn above the one that is given, and has a gap in r²SCAN+rVV10 that is about 0.3 eV narrower."]}, "run_times": {"this_property": ["r²SCAN+rVV10 single point, 10 runs (spin-polarised): from 25 s (36 atoms, 9 k-points, cell with vacuum) to 50 s (72 atoms, 36 k-points) on 16 vCPUs (AMD EPYC), summing to 7.0 min.", "r²SCAN+rVV10 relaxation in a fixed cell, 14 runs (spin-polarised): from 54 s (36 atoms, 9 k-points, cell with vacuum, 8 steps) to 2.6 min (36 atoms, 9 k-points, cell with vacuum, 18 steps) on 16 vCPUs (AMD EPYC), summing to 22 min.", "r²SCAN+rVV10 single point with band energies, 3 runs (36 atoms, 9 k-points, spin-polarised, cell with vacuum): from 53 s (bands at 15 k-points) to 2.3 min (bands at 62 k-points) on 16 vCPUs (AMD EPYC), summing to 4.6 min.", "Together these used 9.0 vCPU-hours."]}}